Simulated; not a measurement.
{"formula": "HfPd5In2", "space_group": "I4/mmm", "property": "orbital make-up of the electronic states", "method": {"name": "r²SCAN, with Löwdin's projections of the states", "program": "our DFT code", "known_error": "In our tests on 61 crystals, our DFT code and VASP agreed within 0.05 eV on a centre and 1 point on a share nine times in ten, but another choice of orbitals often changes a share by 10 to 60% of itself, and typically moves a centre by 0.1 eV, or by 0.3 for an early metal's d and 0.7 for a metal's p."}, "notes": ["Our DFT code projects the states on free atoms' orbitals, made orthogonal by Löwdin's method, and our own script averages over energy, so counts and shares are approximate.", "A shell's centre is the mean energy of the middle 80% of its filled states, over all its element's atoms, and its marks are the means around their 10% and 90% points. Its count includes its share of the bonds, so a formally empty shell has one too.", "Energies are from the Fermi level, and states are counted down to −12 eV, or −17 for Hf 5d, In 5s and In 5p. A shell may have gaps between its marks, so its centre is a mean and needn't be a level. Weight in a distant band can pull a mark far out, and the centre too.", "Densities of states are of both spins, and are converged to about 5%, except beside narrow peaks and in dips. Those at the Fermi level are averaged over about 0.1 eV, so beside a steep edge they take in its tail.", "The rest of the states lies in shells that aren't named, such as most elements' outer s, or in no orbital, as between the atoms. Most metals' empty p shells aren't projected on, so their neighbours' counts and shares take in part of that weight.", "These states are calculated without spin–orbit coupling, which would split Hf 5d and In 5p."], "values": {"filled_shells": {"Hf 5d": {"electrons_per_atom": 2.7, "centre_eV": -3.31, "lower_mark_eV": -5.2, "upper_mark_eV": -0.8}, "Pd 4d": {"electrons_per_atom": 9.3, "centre_eV": -3.42, "lower_mark_eV": -5.0, "upper_mark_eV": -1.7}, "In 5s": {"electrons_per_atom": 1.0, "centre_eV": -6.74, "lower_mark_eV": -9.7, "upper_mark_eV": -2.1}, "In 5p": {"electrons_per_atom": 2.2, "centre_eV": -4.05, "lower_mark_eV": -8.1, "upper_mark_eV": -0.8}}, "states_at_the_fermi_level_per_eV_per_atom": 0.22, "mean_states_per_eV_per_atom_in_ranges_from_the_fermi_level": {"−1.5 to 0 eV": 0.47, "−0.3 to 0 eV": 0.22, "0 to 0.3 eV": 0.24, "0 to 1.5 eV": 0.37}, "shares_at_the_fermi_level_percent": {"Pd 4d": 33, "In 5p": 32, "Hf 5d": 14, "In 5s": 4, "the rest": 16}, "states_at_the_fermi_level_per_eV_per_atom_of_its_element": {"Hf 5d": 0.25, "Pd 4d": 0.12, "In 5s": 0.032, "In 5p": 0.28}}, "structure": {"cell": {"a": 4.142, "c": 15.477}, "sites": [["Hf", "2a", 0, 0, 0], ["Pd", "2b", 0, 0, 0.5], ["Pd", "8g", 0, 0.5, 0.1227], ["In", "4e", 0, 0, 0.2564]], "relaxed_in": "r²SCAN", "starting_structure": "a calculated one from the Alexandria database"}, "ground_state": {"method": "r²SCAN", "program": "our DFT code", "energy_above_hull_meV_per_atom": 46, "magnetic_order": "none"}, "notes_on_the_results": {"notes": ["Within 1.5 eV of the Fermi level the density of states, per eV and atom and averaged over about 0.1 eV, is highest (1.07) at −1.25 eV. Within 1.5 eV of the Fermi level it is lowest (0.20) at −0.10 eV."]}, "run_times": {"this_property": ["Our DFT code, r²SCAN single point with density of states (8 atoms, 9×9×9 k-mesh, 16×16×16 k-mesh for the density of states): 22 s on 16 vCPUs (AMD EPYC)."]}}